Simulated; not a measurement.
{"formula": "ZrNbGe", "space_group": "P4/nmm", "property": "orbital make-up of the electronic states", "method": {"name": "r²SCAN, with Löwdin's projections of the states", "program": "our DFT code", "known_error": "In our tests on 61 crystals, our DFT code and VASP agreed within 0.05 eV on a centre and 1 point on a share nine times in ten, but another choice of orbitals often changes a share by 10 to 60% of itself, and typically moves a centre by 0.1 eV, or by 0.3 for an early metal's d and 0.7 for a metal's p."}, "notes": ["Our DFT code projects the states on free atoms' orbitals, made orthogonal by Löwdin's method, and our own script averages over energy, so counts and shares are approximate.", "A shell's centre is the mean energy of the middle 80% of its filled states, over all its element's atoms, and its marks are the means around their 10% and 90% points. Its count includes its share of the bonds, so a formally empty shell has one too.", "Energies are from the Fermi level, and states are counted down to −17 eV. A shell may have gaps between its marks, so its centre is a mean and needn't be a level. Weight in a distant band can pull a mark far out, and the centre too.", "Densities of states are of both spins, and are converged to about 5%, except beside narrow peaks and in dips. Those at the Fermi level are averaged over about 0.1 eV, so beside a steep edge they take in its tail.", "The rest of the states lies in shells that aren't named, such as most elements' outer s, or in no orbital, as between the atoms. Most metals' empty p shells aren't projected on, so their neighbours' counts and shares take in part of that weight."], "structure": {"origin_choice": 2, "cell": {"a": 3.85, "c": 7.568}, "sites": [["Zr", "2c", 0.25, 0.25, 0.3629], ["Nb", "2a", 0.75, 0.25, 0], ["Ge", "2c", 0.25, 0.25, 0.7372]], "relaxed_in": "r²SCAN", "starting_structure": "a calculated one from the Alexandria database"}, "values": {"filled_shells": {"Zr 4d": {"electrons_per_atom": 3.1, "centre_eV": -1.85, "lower_mark_eV": -5.4, "upper_mark_eV": -0.5}, "Nb 4d": {"electrons_per_atom": 4.3, "centre_eV": -2.14, "lower_mark_eV": -4.9, "upper_mark_eV": -0.6}, "Ge 4s": {"electrons_per_atom": 1.3, "centre_eV": -9.11, "lower_mark_eV": -9.8, "upper_mark_eV": -7.0}, "Ge 4p": {"electrons_per_atom": 3.0, "centre_eV": -3.0, "lower_mark_eV": -4.6, "upper_mark_eV": -1.3}}, "states_at_the_fermi_level_per_eV_per_atom": 0.41, "mean_states_per_eV_per_atom_in_ranges_from_the_fermi_level": {"−1.5 to 0 eV": 0.73, "−0.3 to 0 eV": 0.42, "0 to 0.3 eV": 0.35, "0 to 1.5 eV": 0.5}, "shares_at_the_fermi_level_percent": {"Zr 4d": 46, "Nb 4d": 45, "Ge 4p": 6, "the rest": 3}, "states_at_the_fermi_level_per_eV_per_atom_of_its_element": {"Zr 4d": 0.57, "Nb 4d": 0.55, "Ge 4s": 0.005, "Ge 4p": 0.071}}, "ground_state": {"method": "r²SCAN", "program": "our DFT code", "energy_above_hull_meV_per_atom": 12, "magnetic_order": "none"}, "notes_on_the_results": {"notes": ["Within 1.5 eV of the Fermi level the density of states, per eV and atom and averaged over about 0.1 eV, is highest (1.18) at the lower end of that range. Within 1.5 eV of the Fermi level it is lowest (0.33) at +0.25 eV.", "The remaining notes are on the crystal's structure and ground state.", "The crystal lies 12 meV per atom above another structure of this formula, one built by analogy with a form of ZrVGe, in space group I4/mmm."]}, "run_times": {"this_property": ["Our DFT code, r²SCAN single point with density of states (6 atoms, 405 k-points, 2,601-point k-mesh for the density of states): 34 s on 4 vCPUs (Intel Xeon)."]}}